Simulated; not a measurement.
{"formula": "CaYSi3", "space_group": "Cmcm", "property": "orbital make-up of the electronic states", "method": {"name": "r²SCAN, with Löwdin's projections of the states", "program": "our DFT code", "known_error": "In our tests on 61 crystals, our DFT code and VASP agreed within 0.05 eV on a centre and 1 point on a share nine times in ten, but another choice of orbitals often changes a share by 10 to 60% of itself, and typically moves a centre by 0.1 eV, or by 0.3 for an early metal's d and 0.7 for a metal's p."}, "notes": ["Our DFT code projects the states on free atoms' orbitals, made orthogonal by Löwdin's method, and our own script averages over energy, so counts and shares are approximate.", "A shell's centre is the mean energy of the middle 80% of its filled states, over all its element's atoms, and its marks are the means around their 10% and 90% points. Its count includes its share of the bonds, so a formally empty shell has one too.", "Energies are from the Fermi level, and states are counted down to −17 eV. A shell may have gaps between its marks, so its centre is a mean and needn't be a level. Weight in a distant band can pull a mark far out, and the centre too.", "Densities of states are of both spins, and are converged to about 5%, except beside narrow peaks and in dips. Those at the Fermi level are averaged over about 0.1 eV, so beside a steep edge they take in its tail.", "The rest of the states lies in shells that aren't named, such as most elements' outer s, or in no orbital, as between the atoms. Most metals' empty p shells aren't projected on, so their neighbours' counts and shares take in part of that weight.", "The empty d shell of Ca is projected on for the shares, and not for the counts.", "The d shells of Ca and Y are wide enough to take in part of the neighbours' states, so their weight in the filled states and at the Fermi level can be too high."], "structure": {"cell": {"a": 4.235, "b": 24.919, "c": 3.927}, "sites": [["Ca", "4c", 0, 0.2026, 0.25], ["Y", "4c", 0, 0.9316, 0.25], ["Si", "4c", 0, 0.3286, 0.25], ["Si", "4c", 0, 0.5238, 0.25], ["Si", "4c", 0, 0.617, 0.25]], "relaxed_in": "r²SCAN", "starting_structure": "a calculated one from the Alexandria database"}, "values": {"filled_shells": {"Y 4d": {"electrons_per_atom": 2.3, "centre_eV": -2.73, "lower_mark_eV": -8.6, "upper_mark_eV": -0.4}, "Si 3p": {"electrons_per_atom": 3.1, "centre_eV": -3.95, "lower_mark_eV": -8.3, "upper_mark_eV": -1.2}}, "states_at_the_fermi_level_per_eV_per_atom": 0.53, "mean_states_per_eV_per_atom_in_ranges_from_the_fermi_level": {"−1.5 to 0 eV": 0.35, "−0.3 to 0 eV": 0.48, "0 to 0.3 eV": 0.49, "0 to 1.5 eV": 0.48}, "shares_at_the_fermi_level_percent": {"Si 3p": 38, "Y 4d": 23, "Ca 3d": 22, "the rest": 18}, "states_at_the_fermi_level_per_eV_per_atom_of_its_element": {"Ca 3d": 0.58, "Y 4d": 0.61, "Si 3p": 0.33}}, "ground_state": {"method": "r²SCAN", "program": "our DFT code", "energy_above_hull_meV_per_atom": 74, "magnetic_order": "none"}, "notes_on_the_results": {"notes": ["Within 1.5 eV of the Fermi level the density of states, per eV and atom and averaged over about 0.1 eV, is highest (0.61) at +1.10 eV. Within 1.5 eV of the Fermi level it is lowest (0.22) at −0.70 eV."]}, "run_times": {"this_property": ["Our DFT code, r²SCAN single point with density of states, 2 runs (10 atoms, 9×9×9 k-mesh, 4,352-point k-mesh for the density of states): 42 to 45 s each on 16 vCPUs (AMD EPYC).", "Of these, the runs added for the analysis of the shells (methods run: r²SCAN) used 11 vCPU-minutes.", "Of these, the runs added for the analysis of the Fermi level (methods run: r²SCAN) used 12 vCPU-minutes.", "A calculation may also rest on runs that weren't added for it."]}}